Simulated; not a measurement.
{"formula": "ZrTiGe", "space_group": "P4/nmm", "property": "magnetic moments under pressure", "method": {"name": "r²SCAN, from cells of slightly less and more volume with the shape and atoms relaxed, at 0 K", "program": "dft", "known_error": "In our tests of r²SCAN on three strongly magnetic metals, the net moment's fall with pressure was within 12% of the measured one in two of them, but three times too small in YFe₂, and in 29 crystals whose d ln m/d ln V was 1 or more, another meta-GGA found no magnetic order in half, and typically differed by a factor of two in the rest."}, "notes": ["The remaining notes are on the crystal's structure and ground state.", "r²SCAN can give a metal moments that are too large, or that the real one lacks, and can choose the wrong order."], "caution": "The crystal's structure or ground state is in some doubt; see the notes after the results.", "values": {"log_moment_slope_with_log_volume": 1.13, "hydrostatic_bulk_modulus_GPa": 133}, "structure": {"origin_choice": 2, "cell": {"a": 3.834, "c": 7.442}, "sites": [["Zr", "2c", 0.25, 0.25, 0.359], ["Ti", "2a", 0.75, 0.25, 0], ["Ge", "2c", 0.25, 0.25, 0.741]], "relaxed_in": "r²SCAN", "starting_structure": "a calculated one from the Alexandria database"}, "ground_state": {"method": "r²SCAN", "program": "dft", "energy_above_hull_meV_per_atom": 0, "magnetic_order": "antiferromagnetic"}, "notes_on_the_results": {"notes": ["With 2% less and more volume (steps of 0.02 in ln V), and the shape and atoms relaxed, in the same magnetic order, the pressure changes by +2.76 and −2.55 GPa, which is a bulk modulus of 133 GPa. Each 1% of volume changes a by 0.36% and c by 0.29%.", "The integral of the spin density's size, which is 0.34 μB per atom, changes by −2.26% when squeezed and by +2.27% when stretched, so d ln m/d ln V is 1.13.", "The remaining notes are on the crystal's structure and ground state.", "Learned potentials relaxed some other structures of this formula and put them higher, and DFT didn't calculate them, so one may still be lower.", "A non-collinear magnetic order, of which none was calculated, is likely to be lower.", "In its magnetic order, a distortion strains the crystal by up to 0.3% and shifts atoms by up to 0.02 Å, which is averaged out in the structure that is given."]}, "run_times": {"this_property": ["r²SCAN relaxation in a fixed cell, 6 runs (24 atoms, 210 k-points, spin-polarised): from 80 s (3 steps) to 5.9 min (4 steps) on 16 vCPUs, summing to 20 min."]}}